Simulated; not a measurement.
{"property": "capture of carriers at a defect's level", "host": "α-quartz SiO₂", "formula": "SiO2", "space_group": "P3_221", "defect": "C on a site of Si next to an interstitial O", "symbol": "C_Si–O_i", "level": "(0/-1)", "method": "Every value is calculated by DFT, and not measured, in our plane-wave PAW DFT code. Each is under its method's name: the screened hybrid HSE06; DD-r²SCAN, which is r²SCAN with a share of 1/ε∞ = 0.417 of unscreened exact exchange; the middle-range hybrid HISS; or plain r²SCAN, whose gap is too narrow. The cell has 144 sites, on r²SCAN's lattice, with one mean-value k-point and smooth cutoffs centred on 510 eV (HSE06 and HISS) and 540 eV (DD-r²SCAN and r²SCAN). Each charge's start came from a search of many sites, shapes and spins in r²SCAN and HSE06, on an earlier build. HSE06 relaxed those starts. To find two states that a downhill path joins, one charge's structure is then given the other charge and relaxed. Each method relaxed both states at those spins, and followed each along the line through the minima, with closed shells kept unpolarised. Lower electronic states were searched for at both minima's structures, and not at the other points. The points take a looser SCF tolerance than the default, which moved a test's energy by under 0.2 meV. Where the carrier leaves its orbital on the defect, the difference of the two curves is extended as a straight line. Levels have Kumagai and Oba's correction (Phys. Rev. B 89, 195205), and count from that method's own band edges. The ions beyond the cell are added, as a second vibration that a point charge displaces, to the relaxation energies, Huang–Rhys factors, light, barriers and cross-sections. Cross-sections follow Alkauskas, Yan and Van de Walle (Phys. Rev. B 90, 075202), on each method's anharmonic curves. All take HSE06's electron–phonon coupling with the bands within 26 meV of the edge, uncorrected for the cell's charge, and a point charge's Sommerfeld factor at HSE06's harmonic mean mass. That analysis is by our own code. There is no spin–orbit coupling, dispersion term, vibrational entropy or narrowing of the gap by vibrations.", "lab_check": {"result": "This kind missed most of the marks that were set before it was compared with measurements. Only its levels passed. The figures are HSE06's, mostly for Si, Ge and GaN, and no gate oxide or silicon nitride was checked.", "levels": "Passed in HSE06 and DD-r²SCAN, and missed in the other two. 55 of 57 were found, and missed by 0.13 eV on average (10% of the gap), and by up to 0.67. DD-r²SCAN's missed by 0.13, HISS's by 0.18 and r²SCAN's by 0.28. Differences within a host missed by 0.14 eV, which is 90% of their mean size, though those over 0.2 eV had the right sign in 93% of pairs. The only three in oxides (Ga₂O₃ and ZnO) were all about 0.4 eV too shallow (34 to 71% of their depth). HSE06's gaps of GaN and AlN are 8% too narrow, and the other hybrids' 5 to 16% too wide. Oxides' gaps may be further off.", "relaxation_energies": "Missed. 20 were too large by 0.17 eV on average (53% of the measured mean), as an offset and not a factor, and the other hybrids' were larger still. In GaN about 0.07 eV of that comes from how the measured ones are defined. Changes within a host were good to 28%, and those over 0.1 eV had the right sign in 96% of pairs. Ten phonon energies were 37% too low, largely as they leave out the ions beyond the cell.", "light": "Missed. All 16 energies were too low, by 0.45 eV on average (17%; DD-r²SCAN's missed by 12% and HISS's by 11%) and by up to 1.3 in ZnO, though changes over 0.2 eV within a host all had the right sign. Ten widths in GaN were within 11% on average, but their order was unreliable.", "cross_sections": "Missed badly. 30 of 44 got a value. The 16 that release under three times their relaxation energy were off by a median factor of 10, and by up to 10⁵. The other 14 were off by a median factor of about 6,000, and by up to 10¹⁰ or more, nearly all too low, as were all 7 at attractive centres.", "barriers": "Missed. The cross-sections' own had a value for only 11, which missed by 0.02 eV on average, or as much as their size. Of the 16 classical barriers on the curves, 8 were under 0.1 eV, and the rest were 0.12 to 2.3 eV. So a high barrier or a small cross-section here doesn't show that the real capture is slow."}, "known_error": "A random sample, of 69 levels of 25 defects, was repeated in HSE06 in a cell about twice as large, at one k-point. In gaps over 2 eV the levels moved by 0.3% of the gap on average, the relaxation energies by 1.5% of their mean and the barriers by 5% of theirs. In narrower gaps those were 1.3%, 7% and 27%, the last mostly in a few cases. Cross-sections typically moved under twofold, but at worst by over 10⁵ (in Ge). By the later, fuller set of those repeats, about one in nine distances between the minima, and one in seven Huang–Rhys factors, moved by 10% or more. Searching 26 crossings in all coordinates changed their barriers by about 20% of their mean, and lowered 5 by over 0.1 eV. In a small cell, VASP's HSE06 repeated 172 sums of the two relaxation energies to 0.3% of their mean in the wider gaps, and to 0.5% in the narrower. In one more it ended in another electronic state, and was 55% higher. A barrier that rests on an extended curve is rough. Searching 61 defects again, with three times the random moves, found a lower state at 7 of their 183 stable charges (4%).", "definitions": "Q is the mass-weighted distance along the straight line from the higher charge's minimum (x = 0) to the lower's (x = 1). A charge's relaxation energy is its energy at the other's structure above its own minimum. Its phonon energy is from the cell's curvature along Q about that minimum, and its Huang–Rhys factor counts the phonons in its relaxation. A barrier on the curves is the least classical energy at which the two states meet, with the carrier at its band's edge. Tunnelling or a crossing off the line can make a real activation energy far lower, and a repulsive centre's field adds to it. Marcus's is (released − λ)²/4λ, for the mean relaxation energy λ, where the two are within twofold. A capture is inverted if it releases more than the final charge's relaxation energy. Light's energies are vertical ones, between the level and that band's edge. They're given where they lie in the gap and both charges keep the carrier on the defect, and don't show that it glows. A width is at half height, for a Gaussian. It takes one vibration along the line for all those in the cell, and so is narrower than they would give wherever soft and stiff ones both take part. A cross-section is for direct capture by many phonons alone, into one final structure, and is the coefficient over √(3kT/m), with the density-of-states mass. It leaves out capture through excited or hydrogen-like states, other vibrations, Auger capture and light, so a real one can be far larger. The carrier is taken to be in its band, though many oxides trap holes by themselves. A host's atom between the sites, with an empty site beside it, has sometimes just swung aside by about 1 Å, with its bonds whole. A small v is a vacancy.", "notes_with_values_in_HSE06_unless_they_name_another_method": ["Some of these results are doubtful; see the notes after them."], "band_gap_eV": {"HSE06": 7.82, "DD-r²SCAN": 10.58, "HISS": 8.97, "r²SCAN": 6.61}, "level_above_valence_band_eV": {"HSE06": 4.8, "DD-r²SCAN": 6.3, "HISS": 5.47, "r²SCAN": 3.7}, "distance_between_the_minima_u½Å": {"HSE06": 5.36, "DD-r²SCAN": 5.67, "HISS": 5.64, "r²SCAN": 5.06}, "longest_move_of_an_atom_Å": {"HSE06": 0.83, "DD-r²SCAN": 0.87, "HISS": 0.87, "r²SCAN": 0.78}, "part_of_each_relaxation_energy_from_ions_beyond_the_cell_eV": 0.33, "states": [{"charge": 0, "net_spin_μB": 0, "structure_in_HSE06": "One O lies between the sites, with 1 C at 1.39 Å and 1 O at 1.43 Å. One C lies 0.44 Å from a 4-fold site of Si, with 4 O at 1.37 to 1.39 Å. Those two atoms are 1.39 Å apart.", "relaxation_energy_eV": {"HSE06": 3.94, "DD-r²SCAN": 4.85, "HISS": 4.68, "r²SCAN": 3.15}, "phonon_energy_meV": {"HSE06": 56, "DD-r²SCAN": 61, "HISS": 61, "r²SCAN": 51}, "Huang_Rhys_factor": {"HSE06": 67.0, "DD-r²SCAN": 77.0, "HISS": 74.0, "r²SCAN": 57.0}}, {"charge": -1, "net_spin_μB": 1, "structure_in_HSE06": "One C lies on a 4-fold site of Si, with 4 O at 1.32 to 1.42 Å. One O lies between the sites, with 1 Si at 1.64 Å. Those two atoms are 2.77 Å apart.", "relaxation_is_a_rough_one_from_an_extended_curve_in": "HSE06, DD-r²SCAN, HISS and r²SCAN", "relaxation_energy_eV": {"HSE06": 4.85, "DD-r²SCAN": 5.55, "HISS": 5.47, "r²SCAN": 4.15}, "phonon_energy_meV": {"HSE06": 33, "DD-r²SCAN": 37, "HISS": 36, "r²SCAN": 32}, "Huang_Rhys_factor": {"HSE06": 140.0, "DD-r²SCAN": 140.0, "HISS": 140.0, "r²SCAN": 120.0}}], "electron_capture": {"reaction": "C_Si–O_i(0) + e⁻ → C_Si–O_i(-1)", "centre": "neutral", "energy_released_eV": {"HSE06": 3.03, "DD-r²SCAN": 4.28, "HISS": 3.51, "r²SCAN": 2.9}, "barrier_rests_on_an_extended_curve_in": "DD-r²SCAN", "barrier_on_the_curves_eV": {"DD-r²SCAN": 0.09}, "Marcus's_barrier_eV": {"HSE06": 0.11, "DD-r²SCAN": 0.04, "HISS": 0.12, "r²SCAN": 0.04}, "absorbed_light_that_frees_the_carrier_eV": {"HSE06": 6.97, "DD-r²SCAN": 9.13, "HISS": 8.19, "r²SCAN": 6.05}, "direct_multiphonon_cross_section_at_300_K_cm²": {"HSE06": 1.8e-17, "DD-r²SCAN": 7.6e-16, "HISS": 1.7e-17, "r²SCAN": 1.7e-16}, "its_range_among_the_hybrids_in_decades": 1.7, "in_HSE06": {"coupling_eV_per_u½Å": 0.021, "coupling_taken_at": "C_Si–O_i(-1)", "Sommerfeld_factor_at_300_K": 1.0, "coefficient_at_300_K_cm³_per_s": 3e-10, "cross_section_cm²": {"150 K": 4.3e-18, "450 K": 5.8e-17}, "its_activation_energy_near_300_K_eV": 0.08}}, "hole_capture": {"reaction": "C_Si–O_i(-1) + h⁺ → C_Si–O_i(0)", "centre": "attractive", "energy_released_eV": {"HSE06": 4.8, "DD-r²SCAN": 6.3, "HISS": 5.47, "r²SCAN": 3.7}, "barrier_on_the_curves_eV": {"DD-r²SCAN": "not found, as the level stops moving", "r²SCAN": 0.09}, "Marcus's_barrier_eV": {"HSE06": 0.01, "DD-r²SCAN": 0.06, "HISS": 0.01, "r²SCAN": 0.0}, "emitted_light_eV": {"HSE06": 0.86, "DD-r²SCAN": 1.45, "HISS": 0.78, "r²SCAN": 0.56}, "its_width_at_0_K_eV": {"HSE06": 0.64, "DD-r²SCAN": 0.65}, "doubts_on_the_cross_section": "In HSE06, HISS and r²SCAN the curves cross close to the minimum at which the coupling was taken, where a coupling that is linear in the move vanishes, so the cross-section may be off tenfold or more, mostly by being too small. An attractive centre often captures much faster through its hydrogen-like states.", "direct_multiphonon_cross_section_at_300_K_cm²": {"HSE06": 5.7e-16, "HISS": 6.8e-16, "r²SCAN": 2.3e-15}, "its_range_among_the_hybrids_in_decades": 0.1, "in_HSE06": {"coupling_eV_per_u½Å": 0.017, "coupling_taken_at": "C_Si–O_i(-1)", "Sommerfeld_factor_at_300_K": 63.0, "coefficient_at_300_K_cm³_per_s": 3.2e-09, "cross_section_cm²": {"150 K": 5.1e-16, "450 K": 7.6e-16}, "its_activation_energy_near_300_K_eV": 0.01}}, "agreement_between_methods": {"the_level_lies": {"in the gap's upper half": "HSE06, DD-r²SCAN, HISS and r²SCAN"}, "the_lower_barrier_on_the_curves_is": {"neither, within 0.05 eV or both too high": "HSE06, HISS and r²SCAN"}, "the_electron's_capture_is": {"not inverted": "HSE06, DD-r²SCAN, HISS and r²SCAN"}, "the_hole's_capture_is": {"inverted": "HSE06, DD-r²SCAN, HISS and r²SCAN"}, "range_of_λ_among_the_hybrids_as_percent_of_its_mean": 16}, "atoms_in_HSE06": {"orbital_that_takes_the_carrier": "By Löwdin's projections at x = 0.43 and one k-point, which can make like atoms differ, it has 50% on O5 (mostly p) and 41% on O1 (mostly p), and 0% on the half of the atoms that is furthest from the defect.", "bonds_and_near_distances_that_change_most_Å_from_0_to_-1": ["O1–O5 1.427 → 2.162", "O1–Si1 2.352 → 1.851", "Si1–O7 1.597 → 1.705", "O1–C1 1.394 → 1.320", "Si1–O6 1.604 → 1.660", "O3–C1 1.368 → 1.419"], "columns": "atom | place at x = 0, in Å from the defect's middle | move to x = 1, in Å | moments at x = 0 and 1, in μB | Bader charges likewise", "nearest_atoms": ["C1 | -0.15 -0.51 0.45 | 0.09 0.18 -0.14 | 0.00 0.01 | 2.31 2.29", "O1 | 0.15 0.51 -0.45 | 0.06 0.10 -0.12 | 0.00 0.14 | -0.61 -1.30", "O2 | -1.03 0.14 1.28 | 0.09 0.08 -0.02 | 0.00 0.01 | -1.39 -1.41", "O3 | 0.98 -0.90 1.12 | 0.08 0.09 -0.10 | 0.00 0.00 | -1.42 -1.40", "O4 | -0.79 -1.57 -0.15 | 0.04 0.13 -0.08 | 0.00 0.00 | -1.44 -1.43", "O5 | 1.30 0.19 -1.23 | 0.64 -0.38 -0.36 | 0.00 0.77 | -0.81 -0.96", "Si1 | 1.66 1.71 -1.80 | -0.10 -0.30 0.23 | 0.00 0.02 | 3.34 3.35", "O6 | 1.71 2.77 -0.59 | -0.01 -0.16 0.17 | 0.00 0.00 | -1.67 -1.67", "O7 | 3.10 1.48 -2.45 | -0.05 0.26 0.12 | 0.00 0.04 | -1.67 -1.66"]}, "curves_in_HSE06": {"columns": "x | Q in u½Å | the cell's energy in eV above its own minimum, of C_Si–O_i(0) | of C_Si–O_i(-1). Brackets mark a point that the curve leaves out, as one charge's electrons are changing their state there or before it, and a dash one that wasn't obtained.", "points": ["-0.41 | -2.18 | 2.642 | (6.222)", "-0.32 | -1.69 | 1.435 | (5.028)", "-0.22 | -1.18 | 0.631 | (4.234)", "-0.13 | -0.70 | 0.201 | (3.812)", "0.00 | 0.00 | 0.000 | (3.620)", "0.14 | 0.77 | 0.182 | 3.022", "0.29 | 1.53 | 0.627 | 1.870", "0.43 | 2.30 | 1.210 | 1.089", "0.57 | 3.06 | 1.843 | 0.580", "0.71 | 3.83 | 2.467 | 0.256", "0.86 | 4.59 | 3.054 | 0.067", "1.00 | 5.36 | 3.607 | 0.000", "1.21 | 6.48 | 4.452 | 0.185", "1.37 | 7.33 | (5.188) | 0.642", "1.52 | 8.14 | (6.069) | 1.429", "1.67 | 8.96 | – | 2.622"]}, "host_crystal": {"primitive_cell_Å": ["4.9192 0.0000 0.0000", "-2.4596 4.2602 0.0000", "0.0000 0.0000 5.4160"], "supercell_matrix": [[-2, 1, 0], [-2, -3, 0], [2, 1, 2]], "nearest_image_Å": 13, "means_over_directions_in_r²SCAN": {"optical_permittivity": 2.4, "static_permittivity": 4.5, "mean_longitudinal_optical_phonon_meV": 124}, "masses_of_one_band_and_valley_in_HSE06": {"electron": {"density_of_states": 0.49, "harmonic_mean": 0.49}, "hole": {"density_of_states": 4.2, "harmonic_mean": 3.0}}}, "notes_on_the_results": {"notes_with_values_in_HSE06_unless_they_name_another_method": ["This C_Si–O_i(0) lies 0.16 eV above the lowest that was found at that charge, and so is metastable. The level between the two charges' lowest states is at 4.95 eV from the valence band's edge.", "At the other charge's structure C_Si–O_i(0) has a lower electronic state than the one whose values are given: by 0.34 eV in HSE06 (net spin 0 μB), 0.96 eV in DD-r²SCAN (net spin 0 μB), 0.64 eV in HISS (net spin 0 μB) and 0.17 eV in r²SCAN (net spin 0 μB).", "C_Si–O_i(-1) is never the lowest charge (a negative U), by at least 0.14 eV: 0 and -2 are equal at 4.81 eV from the valence band's edge.", "In HSE06, DD-r²SCAN, HISS and r²SCAN an atom moves by over 0.6 Å, so one straight vibration describes the change only roughly.", "In DD-r²SCAN the level stops moving along the line before it reaches the valence band. An excited state, which an extended curve may follow, or other motions could still take it there, so this doesn't show that holes are captured slowly.", "A level that involves a strongly relaxed state can depend on the cell. "]}, "run_times": ["HSE06 relaxation and search for lower electronic states in our DFT code, 4 runs (145 atoms): 19 to 22 s each on one H100.", "HSE06 in our DFT code: both charges' relaxations, the points of both curves, and the searches for lower electronic states (145 atoms): 166 s on one H100.", "HSE06 relaxation of the perfect supercell, and band edges in the primitive cell, in our DFT code (144 atoms): 15 s on one H200.", "HSE06 electron–phonon couplings with the band edges in our DFT code (145 atoms): 84 s on one H100.", "DD-r²SCAN in our DFT code: both charges' relaxations, the points of both curves, and the searches for lower electronic states (145 atoms): 264 s on one H100.", "DD-r²SCAN relaxation of the perfect supercell, and band edges in the primitive cell, in our DFT code (144 atoms): 14 s on one H200.", "HISS in our DFT code: both charges' relaxations, the points of both curves, and the searches for lower electronic states (145 atoms): 238 s on one H100.", "HISS relaxation of the perfect supercell, and band edges in the primitive cell, in our DFT code (144 atoms): 24 s on one H200.", "r²SCAN in our DFT code: both charges' relaxations, the points of both curves, and the searches for lower electronic states (145 atoms): 789 s on 32 vCPUs (AMD EPYC 9755).", "r²SCAN relaxation of the perfect supercell, and band edges in the primitive cell, in our DFT code (144 atoms): 10 s on 32 vCPUs (AMD EPYC)."]}